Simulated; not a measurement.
{"property": "binding of a point defect to a dislocation", "host": "GaN", "host_structure": "wurtzite", "dislocation": "threading edge (a-type) dislocation", "burgers_vector": "1/3⟨11-20⟩, 3.18 Å long", "line": "[0001]", "glide_plane": "{1-100}", "form": "8 ring (rings as seen along the line), which in r²SCAN lies 0.12 eV/Å above the lowest form found", "defect": "Ca in place of Ga", "series": ["Substitutes for Ga, and its vacancy, at the threading edge (a-type) dislocation (8 ring) in GaN, by defect", "Ca in place of Ga at the dislocations of GaN, by dislocation"], "definition": "The defect's energy in the perfect crystal less that at its best place found at the core, each over the same cell without it, so that a positive value means attraction. The defect is defined by the atoms added and removed, and may take any shape. The main value has the Fermi level at the middle of each method's own gap, and on each side the charge that HSE06 makes stable there, among those found. The cores' own bands keep their filling.", "cell": "A periodic cell of 680 atoms, 10.4 Å long along the line, has two straight dislocations of opposite sign. Each lies 18 Å from the nearest other, and the cell was strained to cancel its mean stress, except along the line. One dislocation takes the defect.", "method": "Plane-wave PAW DFT in our DFT code, at 0 K, with no vibrations or spin–orbit coupling. Every run has a cutoff of 330 eV (the middle of its fade, and below the program's default for many elements) and Gaussian smearing of 0.01 eV. r²SCAN relaxed the structures, at its own lattice. The values in HSE06 and a dielectric-dependent r²SCAN hybrid (18.4% exact exchange, which is 1/ε∞ in r²SCAN) are single points on those. Each supercell's energy follows our DFT code's search for lower electronic states, magnetic ones included. The reference is a perfect supercell of 672 atoms with the same length along the line. Forces are under 0.02 eV/Å, at the k-point (¼, ¼, ¼). Charged cells have Kumagai and Oba's correction, with r²SCAN's static permittivity (a mean of 9.9), and the two cells are aligned by the potential at the atoms farthest from the cores. A charge counts only where our own test finds its carriers bound to the defect, and not spread through the cell or along a core. A carrier that only a hybrid's own relaxation would trap is missed.", "search": "At the core the learned potential PET-MAD made 61 relaxations, from unlike sites and from random leaps. At each charge of the main search another learned potential relaxed 41 starts. DFT relaxed 12 structures: the lowest of those and some sites picked for their strain or bonding, and at other charges its own lowest. The perfect crystal was searched likewise, with 6 in DFT.", "known_errors": "This kind of calculation missed its small check against measurements. In Si, r²SCAN binds neutral O 44% and neutral B 90% more strongly than measured, and neutral Au 53% more weakly, though measurements average over sites. A weaker check of sites, mostly against images of nitride alloys, passed with 9 of 10: in eight cases in GaN, AlN and diamond (four from one experiment) r²SCAN puts the solute on the observed side of the core, as its size alone would, and in GaN it picks the dislocation that gathers more Al, but not the one that gathers more Mg. Binding energies in other hosts, and the charge levels, are unchecked. In 15 repeats, a cell with 1.8 times the atoms changed r²SCAN's binding by 0.025 eV (3%) on average, and by up to 0.08 eV (20%) for a charged dopant in GaAs. In 5, a longer line changed it by 0.016 eV (1%) on average. In 29 random cases, two searches from different seeds, one twice as wide and neither with exchanges of atoms, gave main values within 0.05 eV in 25. For a vacancy and an interstitial in SiC they differed by 0.6 and 0.7 eV (19 and 66%). In 6 cases the energy at some charge differed by over 0.1 eV, so the other charges and the levels are less sure. On 67 bindings in 14 semiconductors, r²SCAN in VASP differed by 0.024 eV (2%) on average, and at most by 0.18 eV (43%), for Cu in InP. That leaves out five in which VASP ended in another spin state, and those in which it gave no value. In 58 tests of r²SCAN, PBEsol and RPBE on small cells, these settings gave forces within 0.5% of those at 600 eV with the default cores.", "doubts": ["Some of these results are doubtful; see the notes after them."], "charge": {"at_the_core": -1, "in_the_perfect_crystal": -1}, "binding_energy_eV": {"r²SCAN": 3.01, "HSE06": 3.07, "dielectric-dependent r²SCAN hybrid": 3.37}, "by_charge": {"+3": {"r²SCAN at the core": "not calculated", "r²SCAN in the perfect crystal": "leaves holes in a band"}, "+1": {"r²SCAN at the core": "leaves holes in a band", "r²SCAN in the perfect crystal": "4 N at 2.23–2.25 Å, 1.9 μB"}, "0": {"r²SCAN at the core": "5 N at 2.32–2.83 Å, 1.0 μB", "r²SCAN in the perfect crystal": "4 N at 2.23–2.25 Å, 1.0 μB", "binding_eV": {"r²SCAN": 3.57, "HSE06": 3.95}}, "−1": {"r²SCAN at the core": "5 N at 2.33–2.52 Å, 0.0 μB", "r²SCAN in the perfect crystal": "4 N at 2.22–2.25 Å, 0.0 μB", "binding_eV": {"r²SCAN": 3.01, "HSE06": 3.07}}}, "charge_levels": {"about": "Transitions between the charges that count, in eV above the perfect crystal's valence edge, so with no shallow, hydrogen-like ones. HSE06 has only the charges that r²SCAN makes stable in or near its gap, at the core or in the crystal. The core's are given only within the window in which the clean core stays neutral, as judged by the clean array's bands and by opening or forming a bond to trap two carriers, with like trials of one. Here it's narrowed by a deeper trap, which separate runs found by relaxing a guest's charged form without the guest.", "r²SCAN": {"crystal's_gap": 2.37, "in_the_perfect_crystal": {"0/−1": 0.14}, "window": [0.5, 2.03], "binding_eV_with_the_Fermi_level_at_the_window's_ends": [3.21, 3.01]}, "HSE06": {"crystal's_gap": 3.21, "in_the_perfect_crystal": {"+1/0": 0.03, "0/−1": 0.25}, "window": [0.65, 2.76], "binding_eV_with_the_Fermi_level_at_the_window's_ends": [3.56, 3.07]}}, "by_place": {"about": "r²SCAN's binding at each unlike place that it relaxed, with the charge −1 there and in the perfect crystal. ", "columns": ["x from the core's middle (Å)", "y", "the clean site's volume (% over the crystal's)", "nearest atoms", "binding (eV)"], "rows": [[-1.8, 1.6, 10.4, "5 N at 2.33–2.52 Å", 3.01], [-0.1, 2.3, 15.6, "4 N at 2.32–2.49 Å", 2.9], [1.6, 1.6, 10.7, "5 N at 2.34–2.49 Å", 2.86], [0.2, 0.2, 6.8, "4 N + 1 Ga at 2.27–2.79 Å", 1.64], [-12.0, 0.3, -1.0, "4 N at 2.21–2.24 Å", -0.14, "between the dislocations"], [1.2, -1.3, -8.3, "4 N at 2.18–2.20 Å", -0.88]]}, "structures_in_r²SCAN": {"about": "Of the main states. Atoms are given in Å from the guest, with z along the line, and at the core y normal to {1-100}. The crystal's nearest neighbours are 1.95 Å apart. A Löwdin charge depends on its basis, and suits only a comparison of the two places.", "clean_core": {"period_ang": 5.18, "in_5.18_ang_of_line": {"rings_of_3_4_5_or_7_atoms": {}, "atoms_without_their_four_usual_neighbours": {"Ga bonded to 3 N": 1, "N bonded to 3 Ga": 1}}, "shortest_and_longest_bonds_ang": {"Ga–N": [1.82, 2.22]}, "least_and_greatest_bond_angle_deg": [90, 129]}, "at_the_core": {"ang_from_the_core's_middle": 2.4, "side": "away from the extra half-plane (stretched)", "clean_site's_Voronoi_volume_percent_over_the_crystal's": 10.4, "clean_site's_neighbours": {"N": 4}, "electron's_potential_energy_at_the_clean_site_over_the_far_atoms'_eV": -0.33, "nearest_atoms": "5 N at 2.33–2.52 Å", "ang_off_its_site": 0.39, "host_atoms_that_moved_over_0.3_bonds": 2, "Lowdin_charge_e": 1.8, "moment_added_to_the_cell_muB": 0.0, "charge_correction_eV": 0.04, "atoms": ["Ca 0.00 0.00 0.00", "N -1.25 -1.92 -0.42", "N -2.15 1.09 -0.37", "N 2.22 0.99 -0.39", "N -0.23 0.04 2.46", "N 1.54 -1.95 -0.41", "N -0.64 -0.11 -2.89", "Ga 0.11 -3.00 0.24", "Ga -1.22 -1.87 -2.29", "Ga -2.09 1.05 -2.28", "Ga 1.83 2.74 0.30", "Ga -1.84 2.84 0.28", "Ga 2.34 1.07 -2.24"]}, "in_the_perfect_crystal": {"nearest_atoms": "4 N at 2.22–2.25 Å", "ang_off_its_site": 0.08, "host_atoms_that_moved_over_0.3_bonds": 0, "Lowdin_charge_e": 1.83, "moment_added_to_the_cell_muB": 0.0, "charge_correction_eV": 0.04, "atoms": ["Ca 0.00 0.00 0.00", "N 0.00 2.13 -0.66", "N -1.84 -1.06 -0.66", "N 1.84 -1.06 -0.65", "N 0.00 0.00 2.25", "N 0.00 0.00 -3.10", "Ga 0.00 1.89 -2.54", "Ga -1.64 -0.95 -2.54", "Ga 1.64 -0.95 -2.54", "Ga -1.60 2.81 0.07", "Ga -3.23 -0.02 0.07", "Ga 1.60 2.81 0.07", "Ga -1.64 -2.79 0.07", "Ga 1.64 -2.79 0.07", "Ga 3.24 -0.02 0.07", "Ga -1.59 -0.92 2.70", "Ga 0.00 1.84 2.70", "Ga 1.59 -0.92 2.70"]}}, "notes_on_the_results": {"doubts": ["With the guest replaced by Ga again, the dislocation relaxed up to 0.29 eV below the clean cell in r²SCAN. In every method such a fall is taken off the binding of each state whose core has changed in that way, which the main one's hasn't. A state that is only about halfway there is unsure by the whole fall, and a level includes any difference between its two charges' falls.", "Atoms over two bonds from the defect moved by up to 0.5 Å, so the core has shifted or been rebuilt, and the value holds for one defect in each 10 Å of line."]}, "run_times": ["r²SCAN relaxation of the host alone in the dipole's cell, with a search for lower electronic states, in our DFT code (680 atoms): 1,029 s on 32 vCPUs (AMD EPYC).", "a search of a defect's sites and shapes, with the learned potential PET-MAD, 2 runs (672 to 680 atoms): 223 to 234 s each on 16 vCPUs (AMD EPYC, Intel Xeon).", "r²SCAN relaxation of the defect in the dipole's cell, with a search for lower electronic states, in our DFT code, 12 runs (680 atoms): 38 to 207 s each on one H100.", "relaxations with a learned potential, and not DFT, 7 runs (672 to 680 atoms): 6 to 22 s each on one shared H100.", "r²SCAN relaxation of the host after the guest has left, in the dipole's cell, with a search for lower electronic states, in our DFT code, 4 runs (680 atoms): 44 to 53 s each on one H100.", "HSE06 single point of the defect in the dipole's cell, with a search for lower electronic states, in our DFT code, 2 runs (680 atoms): 87 to 98 s each on one H100.", "HSE06 single point of the host alone in the dipole's cell, with a search for lower electronic states, in our DFT code (680 atoms): 77 s on one H200.", "HSE06 single point of the host after the guest has left, in the dipole's cell, with a search for lower electronic states, in our DFT code (680 atoms): 84 s on one H100.", "r²SCAN relaxation of carriers that the clean core traps, in the dipole's cell, with a search for lower electronic states, in our DFT code, 2 runs (680 atoms): 3,060 to 13,334 s each on 32 vCPUs (AMD EPYC).", "r²SCAN relaxation of carriers that the clean core traps, in the dipole's cell, with a search for lower electronic states, in our DFT code, 7 runs (680 atoms): 47 to 89 s each on one H100.", "HSE06 single point of carriers that the clean core traps, in the dipole's cell, with a search for lower electronic states, in our DFT code (680 atoms): 86 s on one H100.", "dielectric-dependent r²SCAN hybrid single point of the defect in the dipole's cell, with a search for lower electronic states, in our DFT code (680 atoms): 110 s on one H100.", "dielectric-dependent r²SCAN hybrid single point of the host alone in the dipole's cell, with a search for lower electronic states, in our DFT code (680 atoms): 110 s on one H100.", "r²SCAN relaxation of the host alone in the perfect supercell, with a search for lower electronic states, in our DFT code (672 atoms): 531 s on 32 vCPUs (AMD EPYC).", "r²SCAN relaxation of the defect in the perfect supercell, with a search for lower electronic states, in our DFT code, 6 runs (672 atoms): 38 to 299 s each on one H100.", "HSE06 single point of the defect in the perfect supercell, with a search for lower electronic states, in our DFT code, 3 runs (672 atoms): 82 to 300 s each on one H100.", "HSE06 single point of the host alone in the perfect supercell, with a search for lower electronic states, in our DFT code (672 atoms): 81 s on one H100.", "HSE06 single point of the defect in the perfect supercell, with a search for lower electronic states, in our DFT code, which lacked memory, which ended unfinished: 1,179 s on 60 vCPUs (AMD EPYC).", "dielectric-dependent r²SCAN hybrid single point of the defect in the perfect supercell, with a search for lower electronic states, in our DFT code (672 atoms): 107 s on one H100.", "dielectric-dependent r²SCAN hybrid single point of the host alone in the perfect supercell, with a search for lower electronic states, in our DFT code (672 atoms): 99 s on one H200."]}